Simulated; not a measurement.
{"material": "CaPb₃ on AlN(10-10)", "family": "contacts to nitride semiconductors", "design": {"semiconductor": "AlN", "face": "(10-10)", "contact": "CaPb3"}, "name": "CaPb₃ on AlN(10-10)", "semiconductor": "AlN", "semiconductor_face": "(10-10)", "contact": "CaPb3", "contact_structure": "relaxed from COD 5910096", "contact_space_group": "Pm-3m", "spin": "none, so any magnetic order is left out", "terminating_element": null, "segregated_element": null, "method": "Periodic cells of alternating semiconductor and contact, each with two interfaces and its own orientation of the contact, which takes the strain. The learned potential PET-MAD chose each cell's endings and arrangement. Our DFT code then relaxed all but the semiconductor's middle in r²SCAN (PAW, 480 eV). A barrier joins r²SCAN's Fermi level to the bulk's HSE06 band edges through the electrostatic potential in that middle, with spin–orbit coupling in the valence edge. It and the interface energy are means of the cell's two interfaces. The interface energy is against the bulk semiconductor and the strained contact, whose strain energy is the learned potential's, at the chemical potentials given, which are in the middle of any range that is left free, and against the pure element for any added atoms. That with no reservoir has each cell at the potentials that favour it least, of those that the two crystals allow. A relaxation has settled once its forces are under 0.12 eV/Å and the next step promises under 0.03 eV, or once they are under 0.35 eV/Å and two steps have gained under 0.03 eV.", "check_against_measurements": {"summary": "This method failed its comparison with measurements on such contacts. Against published electron barriers of 13 contacts on GaN and AlN, it was 1.16 eV off (root mean square), though studies of n-type and p-type layers differ by more than that among themselves. Within one study, the difference between two contacts was 1.00 eV off, which is worse than the 0.42 eV of predicting none. AlGaN₂, BN, most compounds and interface energies are unchecked. That comparison came before the search was made to favour stoichiometric faces, and a rerun of most of its cases was still worse than predicting none. The calculated gaps of GaN and AlN are 3.15 and 5.61 eV, against a measured 3.43 (Liu et al., MRS Proceedings) and 6.02 (Physical Review B 82, 075208, 2010). So these values are this method's, and aren't known to be a real contact's.", "properties": {}}, "notes": ["with one cell, the barrier is that of the arrangement found, and another search could give a different one", "every interface is clean and at 0 K; the search lets the outer 3 to 4 Å of each crystal mix, which for a reactive metal can take up most or all of the contact, as that may be only 11 Å thick", "the search is short and can miss the lowest arrangement, and the barriers have no image lowering or band bending", "the k-mesh is shifted to leave out the zone's centre, so states at a band's very edge aren't sampled; a negative barrier means that the Fermi level lies in the band, and its size is rough", "VASP supplied the band edges' small steps from the k-mesh to the true extrema, and the spin–orbit shift", "in choosing the cells, any more or less N than a stoichiometric face has was priced at whichever end of the semiconductor's range of chemical potentials favours it least"], "electron_barrier_eV": 2.92, "hole_barrier_eV": 2.69, "hse06_band_gap_eV": 5.61, "interface_energy_J_per_m2": 1.49, "interface_energy_with_no_reservoir_J_per_m2": 1.72, "values_are": "means over the cells", "cells_without_a_result": 0, "barrier_standard_error_eV": 0.27, "barrier_standard_error_is": "from the 0.27 eV by which such a contact's cells usually scatter", "chemical_potentials_against_the_elements_eV": {"Al": -1.63, "N": -1.63, "Ca": -0.8, "Pb": -0.27}, "cells": [{"contact_face": "(100)", "contact_strains_percent": [1.2, -5.2], "area_angstrom2": 46.3, "formula": "Al54Ca8N54Pb19", "electron_barrier_eV": 2.92, "hole_barrier_eV": 2.69, "interface_energy_J_per_m2": 1.49, "k_mesh": [6, 4, 1], "largest_force_eV_per_angstrom": 0.118, "relaxation_settled": true, "thickest_mixed_layer_angstrom": 0.0, "contact_atoms": 27, "contact_atoms_over_3.6_angstrom_from_the_semiconductors": 19, "structure_from_the_learned_potential": {"lattice_angstrom": [[0.0, 4.974, 0.0], [-9.318, 0.0, 0.0], [-3.084, -2.454, 42.407]], "species": ["Pb", "Pb", "Pb", "Pb", "Pb", "Ca", "Ca", "N", "N", "Al", "N", "Al", "Al", "Al", "N", "Al", "N", "N", "Al", "N", "Al", "N", "Al", "Al", "N", "N", "N", "N", "Al", "Al", "Al", "Al", "N", "Al", "N", "Al", "N", "Al", "N", "Al", "N", "Al", "N", "Al", "N", "Al", "N", "Al", "N", "Al", "N", "Al", "N", "Al", "N", "Al", "N", "Al", "N", "Al", "N", "Al", "N", "Al", "N", "Al", "N", "Al", "N", "Al", "N", "Al", "N", "Al", "N", "Al", "N", "Al", "N", "Al", "N", "Al", "N", "Al", "N", "Al", "N", "Al", "N", "Al", "N", "Al", "Al", "Al", "N", "N", "N", "N", "Al", "Al", "Al", "N", "N", "Al", "N", "N", "Al", "N", "Al", "Al", "Al", "Al", "N", "N", "N", "Ca", "Ca", "Pb", "Pb", "Pb", "Pb", "Pb", "Pb", "Ca", "Pb", "Ca", "Pb", "Pb", "Pb", "Pb", "Pb", "Ca", "Pb", "Ca", "Pb"], "cartesian_positions_angstrom": [[-8.994, 0.268, -16.038], [-6.192, 2.817, -16.038], [-2.366, 2.824, -15.86], [-6.475, 0.317, -14.092], [-2.042, 0.335, -13.825], [-8.889, 2.756, -13.504], [-4.47, 2.759, -13.107], [-9.304, 3.086, -11.247], [-6.16, 3.07, -11.233], [-6.223, 4.914, -11.156], [-3.154, 3.084, -11.171], [-0.035, 4.923, -11.144], [-3.096, 4.92, -11.087], [-1.56, 2.51, -10.376], [-7.781, 0.6, -10.364], [-7.737, 2.508, -10.375], [-4.67, 0.606, -10.325], [-1.551, 0.61, -10.3], [-4.671, 2.506, -10.243], [-7.759, 3.08, -8.555], [-7.77, 4.976, -8.517], [-1.551, 3.084, -8.546], [-4.665, 4.976, -8.483], [-1.55, 4.977, -8.487], [-4.664, 3.086, -8.477], [-6.223, 0.6, -7.632], [-9.312, 0.601, -7.63], [-3.108, 0.6, -7.624], [-9.316, 2.502, -7.639], [-3.092, 2.5, -7.613], [-6.227, 2.499, -7.61], [-6.215, 0.012, -5.818], [-6.216, 3.089, -5.831], [-3.105, 0.012, -5.815], [-3.103, 3.088, -5.831], [0.002, 0.012, -5.822], [0.001, 3.086, -5.844], [-7.765, 2.501, -4.931], [-7.765, 0.602, -4.931], [-4.659, 2.501, -4.931], [-4.659, 0.602, -4.931], [-1.553, 2.501, -4.931], [-1.553, 0.602, -4.931], [-4.659, 0.014, -3.138], [-4.659, 3.089, -3.138], [-1.553, 0.014, -3.138], [-1.553, 3.089, -3.138], [-7.765, 0.014, -3.138], [-7.765, 3.089, -3.138], [-6.212, 2.501, -2.242], [-6.212, 0.602, -2.242], [-3.106, 2.501, -2.242], [-3.106, 0.602, -2.242], [0.0, 2.501, -2.242], [0.0, 0.602, -2.242], [-3.106, 0.014, -0.448], [-3.106, 3.089, -0.448], [0.0, 0.014, -0.448], [0.0, 3.089, -0.448], [-6.212, 0.014, -0.448], [-6.212, 3.089, -0.448], [-4.659, 2.501, 0.448], [-4.659, 0.602, 0.448], [-1.553, 2.501, 0.448], [-1.553, 0.602, 0.448], [-7.765, 2.501, 0.448], [-7.765, 0.602, 0.448], [-1.553, 0.014, 2.242], [-1.553, 3.089, 2.242], [-7.765, 0.014, 2.242], [-7.765, 3.089, 2.242], [-4.659, 0.014, 2.242], [-4.659, 3.089, 2.242], [-3.106, 2.501, 3.138], [-3.106, 0.602, 3.138], [0.0, 2.501, 3.138], [0.0, 0.602, 3.138], [-6.212, 2.501, 3.138], [-6.212, 0.602, 3.138], [0.0, 0.014, 4.931], [0.0, 3.089, 4.931], [-6.212, 0.014, 4.931], [-6.212, 3.089, 4.931], [-3.106, 0.014, 4.931], [-3.106, 3.089, 4.931], [-1.552, 2.499, 5.814], [-1.55, 0.603, 5.832], [-7.763, 2.5, 5.821], [-7.764, 0.6, 5.845], [-4.661, 2.499, 5.817], [-4.662, 0.603, 5.831], [-4.669, 4.988, 7.609], [-1.539, 4.989, 7.614], [-7.763, 4.991, 7.639], [-1.553, 3.089, 7.622], [-7.759, 3.089, 7.632], [-4.664, 3.088, 7.629], [-3.108, 0.6, 8.485], [-9.316, 2.492, 8.487], [-3.107, 2.491, 8.482], [-6.212, 2.492, 8.508], [0.0, 0.598, 8.549], [-6.203, 0.596, 8.551], [-3.112, 4.993, 10.255], [-0.001, 3.1, 10.303], [-3.11, 3.094, 10.321], [-6.177, 4.998, 10.366], [-6.217, 3.092, 10.358], [-0.01, 5.001, 10.379], [-1.547, 2.436, 11.103], [-7.792, 2.44, 11.117], [-4.657, 2.426, 11.141], [-1.602, 0.597, 11.191], [-7.746, 0.606, 11.234], [-4.605, 0.586, 11.236], [-2.902, 0.298, 13.156], [-7.278, 0.308, 13.468], [-0.333, 2.864, 13.755], [-5.043, 2.836, 14.035], [-0.406, 0.352, 15.945], [-4.998, 0.344, 16.173], [-2.658, 2.813, 16.172], [-7.379, 2.806, 16.283], [-2.654, 0.324, 18.763], [-4.996, 2.81, 18.8], [-7.396, 0.321, 18.747], [-0.392, 2.811, 18.824], [-4.981, 0.332, 21.272], [-2.686, 2.815, 21.422], [-0.407, 0.334, 21.349], [-7.355, 2.817, 21.229], [-2.743, 0.316, 24.005], [-5.083, 2.812, 23.777], [-7.304, 0.329, 23.701], [-0.312, 2.811, 23.807]]}, "structure_relaxed_in_r2scan": {"lattice_angstrom": [[0.0, 4.974, 0.0], [-9.318, 0.0, 0.0], [-3.169, -2.436, 42.286]], "species": ["Pb", "Pb", "Pb", "Pb", "Pb", "Ca", "Ca", "N", "N", "Al", "N", "Al", "Al", "Al", "N", "Al", "N", "N", "Al", "N", "Al", "N", "Al", "Al", "N", "N", "N", "N", "Al", "Al", "Al", "Al", "N", "Al", "N", "Al", "N", "Al", "N", "Al", "N", "Al", "N", "Al", "N", "Al", "N", "Al", "N", "Al", "N", "Al", "N", "Al", "N", "Al", "N", "Al", "N", "Al", "N", "Al", "N", "Al", "N", "Al", "N", "Al", "N", "Al", "N", "Al", "N", "Al", "N", "Al", "N", "Al", "N", "Al", "N", "Al", "N", "Al", "N", "Al", "N", "Al", "N", "Al", "N", "Al", "Al", "Al", "N", "N", "N", "N", "Al", "Al", "Al", "N", "N", "Al", "N", "N", "Al", "N", "Al", "Al", "Al", "Al", "N", "N", "N", "Ca", "Ca", "Pb", "Pb", "Pb", "Pb", "Pb", "Pb", "Ca", "Pb", "Ca", "Pb", "Pb", "Pb", "Pb", "Pb", "Ca", "Pb", "Ca", "Pb"], "cartesian_positions_angstrom": [[-8.88, 0.259, -16.133], [-6.084, 2.867, -16.051], [-2.168, 2.881, -15.828], [-6.438, 0.352, -14.136], [-1.906, 0.38, -13.768], [-8.817, 2.777, -13.484], [-4.396, 2.792, -13.13], [-9.305, 3.098, -11.23], [-6.17, 3.084, -11.221], [-6.236, 4.928, -11.185], [-3.162, 3.099, -11.149], [-0.049, 4.943, -11.161], [-3.112, 4.939, -11.116], [-1.566, 2.518, -10.382], [-7.789, 0.609, -10.352], [-7.741, 2.516, -10.373], [-4.687, 0.614, -10.319], [-1.567, 0.616, -10.288], [-4.684, 2.513, -10.251], [-7.764, 3.085, -8.538], [-7.775, 4.981, -8.532], [-1.554, 3.086, -8.532], [-4.672, 4.982, -8.503], [-1.558, 4.979, -8.501], [-4.67, 3.092, -8.468], [-6.228, 0.602, -7.626], [-9.318, 0.601, -7.625], [-3.114, 0.602, -7.62], [-9.32, 2.503, -7.644], [-3.098, 2.503, -7.622], [-6.231, 2.502, -7.615], [-6.215, 0.013, -5.83], [-6.216, 3.089, -5.82], [-3.107, 0.012, -5.827], [-3.103, 3.088, -5.822], [0.001, 0.012, -5.832], [0.001, 3.086, -5.834], [-7.765, 2.501, -4.931], [-7.765, 0.602, -4.931], [-4.659, 2.501, -4.931], [-4.659, 0.602, -4.931], [-1.553, 2.501, -4.931], [-1.553, 0.602, -4.931], [-4.659, 0.014, -3.138], [-4.659, 3.089, -3.138], [-1.553, 0.014, -3.138], [-1.553, 3.089, -3.138], [-7.765, 0.014, -3.138], [-7.765, 3.089, -3.138], [-6.212, 2.501, -2.242], [-6.212, 0.602, -2.242], [-3.106, 2.501, -2.242], [-3.106, 0.602, -2.242], [0.0, 2.501, -2.242], [0.0, 0.602, -2.242], [-3.106, 0.014, -0.448], [-3.106, 3.089, -0.448], [0.0, 0.014, -0.448], [0.0, 3.089, -0.448], [-6.212, 0.014, -0.448], [-6.212, 3.089, -0.448], [-4.659, 2.501, 0.448], [-4.659, 0.602, 0.448], [-1.553, 2.501, 0.448], [-1.553, 0.602, 0.448], [-7.765, 2.501, 0.448], [-7.765, 0.602, 0.448], [-1.553, 0.014, 2.242], [-1.553, 3.089, 2.242], [-7.765, 0.014, 2.242], [-7.765, 3.089, 2.242], [-4.659, 0.014, 2.242], [-4.659, 3.089, 2.242], [-3.106, 2.501, 3.138], [-3.106, 0.602, 3.138], [0.0, 2.501, 3.138], [0.0, 0.602, 3.138], [-6.212, 2.501, 3.138], [-6.212, 0.602, 3.138], [0.0, 0.014, 4.931], [0.0, 3.089, 4.931], [-6.212, 0.014, 4.931], [-6.212, 3.089, 4.931], [-3.106, 0.014, 4.931], [-3.106, 3.089, 4.931], [-1.552, 2.498, 5.827], [-1.549, 0.601, 5.823], [-7.763, 2.499, 5.834], [-7.764, 0.599, 5.838], [-4.661, 2.498, 5.828], [-4.662, 0.601, 5.822], [-4.668, 4.988, 7.619], [-1.535, 4.989, 7.623], [-7.761, 4.989, 7.65], [-1.548, 3.088, 7.619], [-7.758, 3.086, 7.628], [-4.663, 3.087, 7.623], [-3.105, 0.602, 8.471], [-9.314, 2.492, 8.512], [-3.104, 2.492, 8.499], [-6.211, 2.493, 8.526], [0.004, 0.599, 8.542], [-6.203, 0.597, 8.542], [-3.106, 4.995, 10.259], [0.003, 3.1, 10.306], [-3.108, 3.098, 10.308], [-6.176, 5.001, 10.384], [-6.212, 3.094, 10.343], [-0.008, 5.004, 10.395], [-1.546, 2.449, 11.142], [-7.782, 2.455, 11.154], [-4.652, 2.433, 11.147], [-1.601, 0.605, 11.179], [-7.743, 0.612, 11.236], [-4.597, 0.597, 11.214], [-2.916, 0.326, 13.176], [-7.395, 0.333, 13.522], [-0.402, 2.874, 13.804], [-5.143, 2.854, 14.036], [-0.452, 0.382, 15.959], [-5.043, 0.373, 16.157], [-2.717, 2.847, 16.172], [-7.412, 2.842, 16.352], [-2.682, 0.351, 18.7], [-5.03, 2.838, 18.67], [-7.425, 0.349, 18.707], [-0.446, 2.836, 18.744], [-4.988, 0.358, 21.195], [-2.681, 2.831, 21.304], [-0.382, 0.361, 21.297], [-7.333, 2.834, 21.143], [-2.726, 0.325, 23.829], [-5.072, 2.832, 23.629], [-7.26, 0.34, 23.637], [-0.286, 2.832, 23.757]]}}], "notes_on_the_results": {"notes": ["the search could add or remove atoms at the chemical potentials given, as if from a reservoir, and the interface energy includes what that gained; had the two crystals been their only source, with pure elements left over, the same cells would give 1.72 J/m², or less if those elements reacted in turn"]}, "run_times": ["structure search with the learned potential PET-MAD (135 atoms): 568 s on 16 vCPUs (AMD EPYC).", "r²SCAN relaxation in our DFT code (135 atoms): 315 s on 16 vCPUs (Intel Xeon).", "r²SCAN single point in our DFT code (135 atoms): 531 s on 16 vCPUs (Intel Xeon)."]}